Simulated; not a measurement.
{"formula": "Be2MnF6", "space_group": "C2/c", "property": "magnetocrystalline anisotropy and orbital moments", "method": {"name": "r²SCAN with spin–orbit coupling, in the projected form, by second variation", "program": "dft", "known_error": "On insulators with first-row d³ or high-spin d⁵ ions in our tests, it missed the measured anisotropy by up to 0.35 meV per magnetic atom. On eight of those in the DFT code, second variation missed by up to 0.13 meV, which was half of that crystal's measured value, and gave the wrong sign for one with a tiny anisotropy. r²SCAN has no unique form for spins that can tilt. On 60 random magnets with small cells, in the DFT code but with older PAW data and coarser k-meshes, the spin–orbit part in its multicollinear form, which we trust less, differed from the projected form's by a median of 21%, and had the other sign for 6. In the projected form, second variation came within 10% of self-consistent runs for 56 of the 58 of those that had both."}, "notes": ["These values belong to the calculated collinear order, which may well not be the real one, and another order would have others.", "The anisotropy is for 0 K, and includes the dipolar energy.", "An element's sites are numbered as they come in the structure.", "The remaining notes are on the crystal's structure and ground state.", "In our tests on five chlorides and bromides, the gap in r²SCAN with a U was up to 1.5 eV too narrow. We have tested no fluoride, whose gap may be several eV too narrow.", "r²SCAN+U can choose the wrong magnetic order, or give one to a crystal that really has none."], "caution": "Some of these results are doubtful; see the notes after them.", "structure": {"cell": {"a": 9.709, "b": 9.009, "c": 5.148, "beta": 108.54}, "sites": [["Be", "8f", 0.2021, 0.0791, 0.2297], ["Mn", "4e", 0, 0.3782, 0.25], ["F", "8f", 0.1263, 0.4338, 0.6612], ["F", "8f", 0.1474, 0.0072, 0.4554], ["F", "8f", 0.1535, 0.2404, 0.1927]], "relaxed_in": "r²SCAN+U (U = 1.7 eV on Mn)", "starting_structure": "a calculated one from the Alexandria database"}, "values": {"anisotropy_constant_MJ_per_m3": 0.04, "anisotropy_energy_meV_per_magnetic_atom": 0.027, "easy_axis": "[0.02 0 1]", "hard_axis": "[1 0 0.54]", "direction_is_clear_of_the_known_error": false, "spin_magnetisation_T": 0.55}, "ground_state": {"method": "r²SCAN+U", "program": "dft", "energy_above_hull_meV_per_atom": 18, "magnetic_order": "ferromagnetic", "kind_of_order_is_decided_in_this_method": false}, "notes_on_the_results": {"notes": ["Spin–orbit coupling is added to the collinear state by second variation. In r²SCAN the spin moments within atomic spheres are Mn 4.18, F1 0.05, F3 0.04 μB. This calculation leaves out the U, so its moments and gap differ from the ground state's. Without spin–orbit coupling, and on a rough k-mesh, the gap is about 4.2 eV.", "The easiest direction comes out as [0.02 0 1]. Spins along b cost 0.0270 meV per magnetic atom more, and along [1 0 0.54], the hardest, 0.0509. The barrier between the first two is K = 0.040 MJ/m³. K is less than semilocal functionals usually miss by in an insulator, so which direction is easier isn't settled.", "In meV per magnetic atom, the energy along b less that along [0.02 0 1] is made of −0.0006 from spin–orbit coupling in second variation and +0.0275 from the dipolar fields between the atoms (without a sample's shape). Half the change in each element's spin–orbit energy is Be +0.0000, Mn −0.0018, F +0.0011. That splits what two elements cause together equally between them, and would add up to the first part if second order were exact.", "Orbital moments projected on orthogonalised (Löwdin) atomic orbitals are all under 0.002 μB.", "The anisotropy field 2|K|/M would be 0.186 T and the hardness 0.41, but no field, magnetic hardness or energy product is given as a value, since K's sign isn't settled.", "The dipolar part is summed over the spin density of the run without spin–orbit coupling. It leaves out each atom's field on itself, taking an atom to be all the points that lie nearest to it. With touching spheres as the atoms, it would be +0.0295 meV per magnetic atom, in place of +0.0275.", "In its projected form, r²SCAN sees the spin density only along the direction that is being tested, so a tilt of the spins away from that direction has no exchange field.", "The finest k-mesh has 360 points, with a smearing of 0.05 eV. The directions are compared by their free energies at that smearing. The PAW data and the cutoff, of 627 eV, are the defaults of the DFT code.", "The remaining notes are on the crystal's structure and ground state.", "The magnetic order is undecided, since the lowest states are too close to rank with confidence.", "The gap depends on the order: in r²SCAN+U and on the same k-points, another state, with opposed spins and no net moment, has a gap that is 0.35 eV wider."]}, "run_times": {"this_property": ["r²SCAN single point (18 atoms, 45 k-points, spin-polarised): 24 s on 4 vCPUs (Intel Xeon).", "NumPy and SciPy, dipolar sum over the spin density: 20 s on 4 vCPUs (Intel Xeon).", "r²SCAN single point with force-theorem magnetic anisotropy, continued from the converged state (18 atoms, 45 k-points, 360-point k-mesh for the non-self-consistent bands, spin-polarised): 3.1 min on 4 vCPUs (Intel Xeon).", "Together these used 15 vCPU-minutes."]}}